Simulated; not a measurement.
{"formula": "Rh8Ir2Pt", "space_group": "C2/m", "property": "band gap", "method": {"name": "HSE06, without phonons or spin–orbit coupling", "program": "dft", "known_error": "In our tests HSE06 closed several narrow gaps, of up to 0.3 eV, and an optical one of 0.75 eV. A zero can also be false where the real crystal has a lower symmetry."}, "structure": {"cell": {"a": 13.781, "b": 3.816, "c": 6.041, "beta": 105.16}, "sites": [["Rh", "4i", 0.0921, 0, 0.4591], ["Rh", "4i", 0.1832, 0, 0.9096], ["Rh", "4i", 0.362, 0, 0.8126], ["Rh", "4i", 0.4527, 0, 0.2745], ["Ir", "4i", 0.2719, 0, 0.3637], ["Pt", "2a", 0, 0, 0]], "relaxed_in": "r²SCAN", "starting_structure": "a calculated one from the Alexandria database"}, "values": {"band_gap_eV": 0.0, "band_gap_with_spin_orbit_eV": null}, "ground_state": {"method": "r²SCAN", "program": "dft", "energy_above_hull_meV_per_atom": 1, "band_gap_eV": 0.0, "band_gap_with_spin_orbit_eV": 0.0, "magnetic_order": "none"}, "notes_on_the_results": {"notes": ["HSE06 with spin–orbit coupling wasn't run, since so plain a metal would have no gap with it either."]}, "run_times": {"this_property": ["HSE06 single point with band energies (11 atoms, 135 k-points, bands at 15 k-points): 59 s on 16 vCPUs (AMD EPYC)."]}}